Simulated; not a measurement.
{"formula": "RuAl", "space_group": "Pm-3m", "property": "relaxed structure and ground state", "method": {"name": "optB88-vdW", "program": "VASP 6.6.1", "in_general": "The crystal is relaxed with density functional theory in VASP, a plane-wave PAW code, using optB88-vdW, a nonlocal van der Waals functional, with spin. DFT starts from a learned potential's guess (PET-MAD or PET-OMat) where that lies near the starting structure, and from the starting structure too where the guess goes far. A few collinear magnetic orders are tried wherever a moment survives, and the relaxation keeps the starting symmetry unless such an order lowers it. All this is at 0 K, for perfectly ordered crystals, without zero-point energy, spin–orbit coupling or a Hubbard U. VASP gives the energies, forces and stresses, and our own optimiser moves the atoms and the cell, with the stress corrected for the finite cutoff."}, "structure": {"cell": {"a": 3.002}, "sites": [["Ru", "1a", 0, 0, 0], ["Al", "1b", 0.5, 0.5, 0.5]], "relaxed_in": "optB88-vdW", "starting_structure": "a measured one from the Crystallography Open Database", "before_relaxation": {"space_group": "Pm-3m", "cell": {"a": 2.992}, "sites": [["Ru", "1a", 0, 0, 0], ["Al", "1b", 0.5, 0.5, 0.5]]}}, "values": {"volume_Å3_per_atom": 13.53, "density_g_per_cm3": 7.86, "formation_energy_eV_per_atom": -0.646, "band_gap_eV": 0.0, "magnetic_order": "none"}, "measured": ["Measured at an unlisted temperature: a = 2.992 Å (Acta Metallurgica 41, 863, 1993; COD 1527371). The relaxed volume is 1.0% larger."], "notes_on_the_results": {"notes": ["Relaxed RuAl: space group Pm-3m, 2 atoms in the primitive cell, 13.53 Å³ per atom, 7.86 g/cm³", "Neighbours: Ru has 8 Al at 2.60 Å and 6 Ru at 3.00 Å. Al has 8 Ru at 2.60 Å and 6 Al at 3.00 Å.", "Formation energy: −0.646 eV per atom, from hcp Ru (space group P6_3/mmc) and fcc Al (space group Fm-3m).", "Magnetism: no moments. No lower state came from starting with parallel spins.", "Band gap (optB88-vdW): none, so it is a metal. The density of states at the Fermi level, averaged over about 0.1 eV, is 0.83 per eV per atom."]}, "run_times": {"this_calculation": ["VASP, optB88-vdW single point, 3 runs (2 atoms, light settings): from 11 s (256 k-points, spin-polarised) to 14 s (1,458 k-points, spin-polarised) on 16 vCPUs, summing to 37 s.", "The learned potential PET-OMat, finite-difference Hessian to precondition DFT's relaxation, 2 runs (2 atoms): 8 to 9 s each on 4 vCPUs (Intel Xeon).", "VASP, optB88-vdW relaxation, 2 runs (2 atoms, 3 steps): 25 s (13×13×13 k-mesh) and 31 s (4,000 k-points) on 16 vCPUs (AMD EPYC).", "VASP, optB88-vdW single point with band energies (2 atoms, 1,458 k-points, bands at 146 k-points): 24 s on 16 vCPUs (AMD EPYC).", "Together these used 32 vCPU-minutes."]}}